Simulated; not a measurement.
{"formula": "Mg4In3Al", "space_group": "P4/mmm", "property": "orbital make-up of the electronic states", "method": {"name": "r²SCAN, with Löwdin's projections of the states", "program": "our DFT code", "known_error": "In our tests on 61 crystals, our DFT code and VASP agreed within 0.05 eV on a centre and 1 point on a share nine times in ten, but another choice of orbitals often changes a share by 10 to 60% of itself, and typically moves a centre by 0.1 eV, or by 0.3 for an early metal's d and 0.7 for a metal's p."}, "notes": ["Our DFT code projects the states on free atoms' orbitals, made orthogonal by Löwdin's method, and our own script averages over energy, so counts and shares are approximate.", "A shell's centre is the mean energy of the middle 80% of its filled states, over all its element's atoms, and its marks are the means around their 10% and 90% points. Its count includes its share of the bonds, so a formally empty shell has one too.", "Energies are from the Fermi level, and states are counted down to −17 eV. A shell may have gaps between its marks, so its centre is a mean and needn't be a level. Weight in a distant band can pull a mark far out, and the centre too.", "Densities of states are of both spins, and are converged to about 5%, except beside narrow peaks and in dips. Those at the Fermi level are averaged over about 0.1 eV, so beside a steep edge they take in its tail.", "The rest of the states lies in shells that aren't named, such as most elements' outer s, or in no orbital, as between the atoms. Most metals' empty p shells aren't projected on, so their neighbours' counts and shares take in part of that weight.", "These states are calculated without spin–orbit coupling, which would split In 5p."], "structure": {"cell": {"a": 3.659, "c": 13.12}, "sites": [["Mg", "2g", 0, 0, 0.1297], ["Mg", "2g", 0, 0, 0.3853], ["In", "1c", 0.5, 0.5, 0], ["In", "2h", 0.5, 0.5, 0.2599], ["Al", "1d", 0.5, 0.5, 0.5]], "relaxed_in": "r²SCAN", "starting_structure": "a calculated one from the Alexandria database"}, "values": {"filled_shells": {"In 5s": {"electrons_per_atom": 1.5, "centre_eV": -5.36, "lower_mark_eV": -8.3, "upper_mark_eV": -1.3}, "In 5p": {"electrons_per_atom": 2.7, "centre_eV": -3.04, "lower_mark_eV": -6.7, "upper_mark_eV": -0.6}, "Al 3p": {"electrons_per_atom": 2.8, "centre_eV": -3.02, "lower_mark_eV": -6.5, "upper_mark_eV": -0.6}}, "states_at_the_fermi_level_per_eV_per_atom": 0.37, "mean_states_per_eV_per_atom_in_ranges_from_the_fermi_level": {"−1.5 to 0 eV": 0.35, "−0.3 to 0 eV": 0.36, "0 to 0.3 eV": 0.38, "0 to 1.5 eV": 0.42}, "shares_at_the_fermi_level_percent": {"In 5p": 41, "Al 3p": 14, "In 5s": 12, "the rest": 33}, "states_at_the_fermi_level_per_eV_per_atom_of_its_element": {"In 5s": 0.12, "In 5p": 0.41, "Al 3p": 0.43}}, "ground_state": {"method": "r²SCAN", "program": "our DFT code", "energy_above_hull_meV_per_atom": 66, "magnetic_order": "none"}, "notes_on_the_results": {"notes": ["Within 1.5 eV of the Fermi level the density of states, per eV and atom and averaged over about 0.1 eV, is highest (0.47) at the upper end of that range. Within 1.5 eV of the Fermi level it is lowest (0.32) at −1.45 eV."]}, "run_times": {"this_property": ["Our DFT code, r²SCAN single point with density of states (8 atoms, 300 k-points, 1,620-point k-mesh for the density of states): 9 s on 16 vCPUs (AMD EPYC)."]}}